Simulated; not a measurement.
{"property": "hyperfine couplings of a paramagnetic defect, as ESR and ENDOR would see them", "host": "β-Si₃N₄", "formula": "Si3N4", "defect": "P on a site of Si", "symbol": "P_Si", "charge": 0, "spin_S": "1/2", "method": "Every coupling is calculated by DFT, and not measured, in the plane-wave PAW program VASP 6.6.1 (a patched build), with the tensors as in Szász, Hornos, Marsman and Gali (Phys. Rev. B 88, 075202). Each is under its method's name: the screened hybrid HSE06; DD-PBE0, an unscreened hybrid with a share of 1/ε∞ = 0.248 of exact exchange (with ε∞ from r²SCAN in our DFT code); the meta-GGA r²SCAN; or the GGA PBEsol. With less exact exchange a trapped carrier tends to spread further. The cell has 168 sites, on r²SCAN's lattice from our DFT code, with the Γ point alone, a cutoff of 400 eV and the PAW files N, P_GW and Si_GW. The starting structure and the spin came from an earlier search over sites, shapes and spins, in r²SCAN and HSE06 in our DFT code. HSE06 relaxed it at that spin, aiming at forces under 0.05 eV/Å. Each method was then made self-consistent at that one structure and spin, from HSE06's orbitals. The contact term includes VASP's perturbative term for the core's polarisation at N, which VASP finds with a GGA's potential in every method. It leaves out the frozen core's polarisation at P and Si. The calculation is scalar-relativistic, with no spin–orbit coupling, and so has no g shift and no orbital term. It has no vibrations either. Nuclear spins, moments and abundances are from EasySpin's table, after Stone (IAEA INDC(NDS)-0658 and 0650).", "lab_check": "For nuclei other than transition-metal guests' own, the method passed its check against 73 measured couplings of 45 centres: HSE06's median error in a coupling's size was 7%, with 65 within 30%. DD-PBE0's was 7%, r²SCAN's 10% and PBEsol's 19%. HSE06's median error in 16 measured quadrupole couplings' sizes was 8%, and 58 of 71 centres had the point group of their source's model. Signs weren't checked, and many of the measured values were read from abstracts or from others' tables. Another 8 measured centres have no finished calculation.", "known_error": "In tests in HSE06 on a few centres, the largest coupling of the atom with the most spin changed by up to 7% in a cell twice as large (5 centres, in SiC, AlN, Si₃N₄ and HfO₂), by up to 3% with a higher cutoff and finer grids (9 centres), and by under 1% when relaxed further (10). In the first two of those tests, weaker couplings changed by up to 11% and 6%. All of those were at the Γ point. For five more centres in smaller cells of InGaZnO₄, In₂O₃ and ZnO, three of them at a mean-value point, the higher cutoff and finer grids changed none by over 4%. In narrower gaps the spin reaches further, and the errors are larger: for Se⁺ in Si, in PBEsol, 512 sites on a mesh changed the nearest Si's coupling by about 20%, and a weaker one by over a factor of two. Each PAW file was tested on a few small radicals or free ions, against all-electron X2C in PySCF in the same functional, with the coupling's operator by our own code. Each isotope below has VASP's error in a for the worst test with s-like spin, and for the worst with pure p or d spin, whose a comes from polarisation alone, where there was such a test. Those errors are percentages of the all-electron HSE06 value, and a positive one lies on the side away from zero. With p or d spin, much of r²SCAN's and PBEsol's difference from HSE06 in a is this error in the core's treatment, so b and the atoms' spins compare the functionals more fairly. The field gradients weren't tested in that way. Quadrupole couplings of B, Zn, Ga, Ge and In may be somewhat off. Searching 61 defects again, with three times the random moves, found a lower state at 7 of their 183 stable charges (4%).", "definitions": "Couplings are for H = S·A·I, with the state's whole spin S, and include the sign of the isotope's magnetic moment. The isotropic part a is the contact term. The axial part b is half of the dipolar principal value of largest size, so an axial tensor has a + 2b along its axis and a − b across it. At g = 2, 28.0 MHz splits a line by 1 mT. Vzz is the electric field gradient's principal value of largest size, and η is |Vxx − Vyy|/|Vzz|. In the methods other than HSE06, b and Vzz are from the principal values whose axes lie nearest to HSE06's. An atom's spin is the net spin, in electrons, of all the space that is nearer to it than to any other atom, so a vacancy's is shared among its neighbours. The parts by angular momentum are those within its PAW sphere, which misses much of a diffuse orbital and can take in some of a neighbour's. Places are in Å from the defect's middle. They and the axes are in the Cartesian frame of the primitive cell below. A small v is a vacancy.", "notes": ["In the search this charge was never the lowest, at any Fermi level in the gap, so it would be seen only out of equilibrium, as after light or irradiation."], "structure_in_HSE06": {"in_words": "One P lies on a 4-fold site of Si, with 4 N at 1.67 to 1.81 Å.", "atoms_as_element_x_y_z_spin": ["P 0.00 0.00 0.00 0.38", "N 1.00 -0.60 -1.20 0.10", "N -0.06 1.67 0.24 0.08", "N -1.49 -0.76 0.26 0.07", "N 0.86 -0.47 1.52 0.01"]}, "spin_on_all_atoms_by_element": {"HSE06": {"N": 0.37, "P": 0.38, "Si": 0.25}, "DD-PBE0": {"N": 0.37, "P": 0.38, "Si": 0.25}, "r²SCAN": {"N": 0.37, "P": 0.38, "Si": 0.25}, "PBEsol": {"N": 0.38, "P": 0.35, "Si": 0.27}}, "isotopes": {"³¹P": {"I": "1/2", "γ/2π_MHz/T": 17.251, "natural_abundance_percent": 100.0, "tests_on_radicals": {"with s-like spin": {"all_electron_a_in_HSE06_MHz": 1159, "VASP's_error_percent": {"HSE06": 2, "r²SCAN": -4, "PBEsol": 3}}, "with pure p spin": {"all_electron_a_in_HSE06_MHz": 131, "VASP's_error_percent": {"HSE06": 14, "r²SCAN": -21, "PBEsol": 31}}, "VASP's_error_in_b_in_HSE06_percent": -1}}, "²⁹Si": {"I": "1/2", "γ/2π_MHz/T": -8.465, "natural_abundance_percent": 4.6832, "tests_on_radicals": {"with s-like spin": {"all_electron_a_in_HSE06_MHz": -416, "VASP's_error_percent": {"HSE06": 1, "r²SCAN": -5, "PBEsol": 2}}, "with pure p spin": {"all_electron_a_in_HSE06_MHz": -145, "VASP's_error_percent": {"HSE06": 3, "r²SCAN": -15, "PBEsol": 8}}, "VASP's_error_in_b_in_HSE06_percent": -1}}, "¹⁴N": {"I": "1", "γ/2π_MHz/T": 3.078, "Q_barn": 0.02044, "natural_abundance_percent": 99.632, "tests_on_radicals": {"with s-like spin": {"all_electron_a_in_HSE06_MHz": 127, "VASP's_error_percent": {"HSE06": 2, "r²SCAN": 13, "PBEsol": 5}}, "with pure p spin": {"all_electron_a_in_HSE06_MHz": 26.2, "VASP's_error_percent": {"HSE06": 6, "r²SCAN": 67, "PBEsol": 22}}, "VASP's_error_in_b_in_HSE06_percent": 3}}}, "about_the_shells": "No symmetry was imposed on the runs. The approximate point group has those of the crystal's operations that keep the nearby atoms within 0.07 Å (0.2 Å in a flexible network, if its bonds match), and the main spins and their couplings within 15%, in HSE06 or on a mesh if one was run. Spins and tensors are averaged over it, since the supercell and its k-point often have less symmetry than the defect. Where they split like nuclei by more than that, the group found is too low. A shell is the nuclei of one element that lie about as far from the defect's middle and whose principal values match within about 5% of the largest, by symmetry or by chance. Its values are their mean, and its place, neighbours and axis are those of one of them. Only the defect's own atoms, those with the most spin and the most strongly coupled are given, and none that lies nearly as close to the defect's image in the next cell. The values are for one frozen structure, whose spin can be gathered on fewer atoms than ESR finds. A real centre that hops or tunnels between like distortions shows their average, and one on another of the host's sites may differ.", "approximate_point_group": "C1", "shells": [{"nucleus": "³¹P", "count": 1, "role": "the defect's own and the one with the most spin in HSE06", "place_Å": "0.00 0.00 0.00", "neighbours": "4 N at 1.67 to 1.81 Å", "spin_on_each_atom": {"HSE06": 0.38, "DD-PBE0": 0.381, "r²SCAN": 0.379, "PBEsol": 0.348}, "spin_in_its_sphere_in_HSE06": {"s": 0.034, "p": 0.15, "d": 0.072}, "isotropic_a_MHz": {"HSE06": 716, "DD-PBE0": 713, "r²SCAN": 759, "PBEsol": 630}, "axial_b_MHz": {"HSE06": 123, "DD-PBE0": 123, "r²SCAN": 124, "PBEsol": 113}, "principal_values_in_HSE06_MHz": [962, 594, 593], "axis_of_b_in_HSE06": "0.46 -0.32 0.83"}, {"nucleus": "²⁹Si", "count": 1, "place_Å": "2.59 -1.30 -1.23", "from_the_nearest_atom_with_the_most_spin_Å": 3.15, "neighbours": "4 N at 1.72 to 1.74 Å", "spin_on_each_atom": {"HSE06": 0.039, "DD-PBE0": 0.039, "r²SCAN": 0.041, "PBEsol": 0.04}, "spin_in_its_sphere_in_HSE06": {"s": 0.014, "p": 0.022, "d": 0.003}, "isotropic_a_MHz": {"HSE06": -130, "DD-PBE0": -130, "r²SCAN": -138, "PBEsol": -137}, "axial_b_MHz": {"HSE06": -8.11, "DD-PBE0": -8.13, "r²SCAN": -8.25, "PBEsol": -7.76}, "principal_values_in_HSE06_MHz": [-146, -122, -121], "axis_of_b_in_HSE06": "0.95 -0.31 0.03"}, {"nucleus": "²⁹Si", "count": 1, "place_Å": "-0.10 2.62 1.70", "from_the_nearest_atom_with_the_most_spin_Å": 3.13, "neighbours": "4 N at 1.72 to 1.74 Å", "spin_on_each_atom": {"HSE06": 0.029, "DD-PBE0": 0.029, "r²SCAN": 0.03, "PBEsol": 0.031}, "spin_in_its_sphere_in_HSE06": {"s": 0.01, "p": 0.014, "d": 0.002}, "isotropic_a_MHz": {"HSE06": -95.2, "DD-PBE0": -94.8, "r²SCAN": -100, "PBEsol": -105}, "axial_b_MHz": {"HSE06": -5.31, "DD-PBE0": -5.32, "r²SCAN": -5.39, "PBEsol": -5.24}, "principal_values_in_HSE06_MHz": [-106, -90.1, -89.7], "axis_of_b_in_HSE06": "-0.19 0.45 0.87"}, {"nucleus": "¹⁴N", "count": 1, "place_Å": "1.00 -0.60 -1.20", "from_the_nearest_atom_with_the_most_spin_Å": 1.67, "neighbours": "1 P at 1.67 Å and 2 Si at 1.74 to 1.76 Å", "spin_on_each_atom": {"HSE06": 0.096, "DD-PBE0": 0.096, "r²SCAN": 0.096, "PBEsol": 0.091}, "spin_in_its_sphere_in_HSE06": {"s": 0.02, "p": 0.037}, "isotropic_a_MHz": {"HSE06": 64.5, "DD-PBE0": 64.6, "r²SCAN": 67.8, "PBEsol": 59.0}, "core's_part_of_a_in_HSE06_MHz": -1.75, "axial_b_MHz": {"HSE06": 3.34, "DD-PBE0": 3.35, "r²SCAN": 3.43, "PBEsol": 3.14}, "principal_values_in_HSE06_MHz": [71.2, 61.4, 60.9], "axis_of_b_in_HSE06": "0.74 -0.65 -0.16", "quadrupole_coupling_eQVzz/h_MHz": {"HSE06": -2.5, "DD-PBE0": -2.5, "r²SCAN": -2.43, "PBEsol": -2.35}, "η_in_HSE06": 0.71}, {"nucleus": "¹⁴N", "count": 1, "place_Å": "-0.06 1.67 0.24", "from_the_nearest_atom_with_the_most_spin_Å": 1.68, "neighbours": "1 P at 1.68 Å and 2 Si at 1.74 to 1.76 Å", "spin_on_each_atom": {"HSE06": 0.076, "DD-PBE0": 0.076, "r²SCAN": 0.074, "PBEsol": 0.072}, "spin_in_its_sphere_in_HSE06": {"s": 0.016, "p": 0.025}, "isotropic_a_MHz": {"HSE06": 52.4, "DD-PBE0": 52.4, "r²SCAN": 53.7, "PBEsol": 50.2}, "core's_part_of_a_in_HSE06_MHz": -0.94, "axial_b_MHz": {"HSE06": 2.23, "DD-PBE0": 2.24, "r²SCAN": 2.25, "PBEsol": 2.04}, "principal_values_in_HSE06_MHz": [56.9, 50.4, 50.0], "axis_of_b_in_HSE06": "0.36 0.77 0.53", "quadrupole_coupling_eQVzz/h_MHz": {"HSE06": -2.85, "DD-PBE0": -2.85, "r²SCAN": -2.79, "PBEsol": -2.68}, "η_in_HSE06": 0.57}, {"nucleus": "²⁹Si", "count": 1, "place_Å": "-0.11 2.60 -4.15", "from_the_nearest_atom_with_the_most_spin_Å": 4.9, "neighbours": "4 N at 1.73 Å", "spin_on_each_atom": {"HSE06": 0.01, "DD-PBE0": 0.01, "r²SCAN": 0.011, "PBEsol": 0.011}, "spin_in_its_sphere_in_HSE06": {"s": 0.004, "p": 0.005, "d": 0.001}, "isotropic_a_MHz": {"HSE06": -35.2, "DD-PBE0": -35.0, "r²SCAN": -38.2, "PBEsol": -43.3}, "axial_b_MHz": {"HSE06": -1.86, "DD-PBE0": -1.86, "r²SCAN": -1.93, "PBEsol": -1.93}, "principal_values_in_HSE06_MHz": [-38.9, -33.4, -33.2], "axis_of_b_in_HSE06": "0.23 -0.52 0.82"}, {"nucleus": "¹⁴N", "count": 1, "place_Å": "-1.49 -0.76 0.26", "from_the_nearest_atom_with_the_most_spin_Å": 1.69, "neighbours": "1 P at 1.69 Å and 2 Si at 1.74 to 1.75 Å", "spin_on_each_atom": {"HSE06": 0.069, "DD-PBE0": 0.069, "r²SCAN": 0.067, "PBEsol": 0.066}, "spin_in_its_sphere_in_HSE06": {"s": 0.007, "p": 0.028}, "isotropic_a_MHz": {"HSE06": 23.4, "DD-PBE0": 23.4, "r²SCAN": 25.0, "PBEsol": 20.4}, "core's_part_of_a_in_HSE06_MHz": -1.96, "axial_b_MHz": {"HSE06": 2.76, "DD-PBE0": 2.77, "r²SCAN": 2.81, "PBEsol": 2.47}, "principal_values_in_HSE06_MHz": [28.9, 20.7, 20.6], "axis_of_b_in_HSE06": "-0.55 -0.45 0.70", "quadrupole_coupling_eQVzz/h_MHz": {"HSE06": -3.21, "DD-PBE0": -3.22, "r²SCAN": -3.2, "PBEsol": -2.98}, "η_in_HSE06": 0.53}, {"nucleus": "²⁹Si", "count": 1, "place_Å": "0.06 -0.05 -2.59", "from_the_nearest_atom_with_the_most_spin_Å": 2.59, "neighbours": "4 N at 1.73 to 1.79 Å", "spin_on_each_atom": {"HSE06": 0.112, "DD-PBE0": 0.112, "r²SCAN": 0.111, "PBEsol": 0.111}, "spin_in_its_sphere_in_HSE06": {"p": 0.019, "d": 0.022}, "isotropic_a_MHz": {"HSE06": 0.97, "DD-PBE0": 1.08, "r²SCAN": -2.55, "PBEsol": -6.38}, "axial_b_MHz": {"HSE06": -8.42, "DD-PBE0": -8.42, "r²SCAN": -8.69, "PBEsol": -8.99}, "principal_values_in_HSE06_MHz": [-15.9, 9.6, 9.17], "axis_of_b_in_HSE06": "-0.54 0.32 0.78"}], "agreement_between_methods": {"about": "Each is against HSE06. The overlap is 1 − Σ|s − s′|/Σ(|s| + |s′|) over all atoms, and is 1 where their spins are the same. The counts and the mean are over the shells above that have a principal value of 5 MHz or more in HSE06, and the mean is of the changes' sizes, in the principal value whose axis lies nearest to that of HSE06's largest. DD-PBE0 has nearly HSE06's share of exact exchange in this host, so their agreement is little test.", "DD-PBE0": {"overlap_of_the_atoms'_spins": 1.0, "shells_with_the_same_sign_of_a": "8 of 8", "same_strongest_shell": true, "mean_change_in_the_largest_principal_value_percent": 0}, "r²SCAN": {"overlap_of_the_atoms'_spins": 0.99, "shells_with_the_same_sign_of_a": "7 of 8", "same_strongest_shell": true, "mean_change_in_the_largest_principal_value_percent": 8}, "PBEsol": {"overlap_of_the_atoms'_spins": 0.95, "shells_with_the_same_sign_of_a": "7 of 8", "same_strongest_shell": true, "mean_change_in_the_largest_principal_value_percent": 16}}, "host_crystal": {"space_group": "P6_3/m", "primitive_cell_Å": ["0.0000 0.0000 -2.9061", "3.8027 -6.5865 0.0000", "-7.6055 0.0000 0.0000"], "supercell_matrix": [[0, 2, 1], [0, 1, -1], [-4, -1, 0]], "nearest_image_Å": 13.2}, "run_times": ["a rough start in PBEsol or PBEsol+U, an HSE06 relaxation, and the couplings in HSE06 and then in the three other methods, in VASP (168 atoms): 2,918 s on 16 vCPUs (AMD EPYC)."]}